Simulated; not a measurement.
{"subject": "Diffusion of one Mo adatom on Mo(110) with Ag in a quarter of its top layer", "series": ["Adatoms on Mo(110) with Ag in a quarter of its top layer, in which the adatom changes", "Mo adatoms on Mo(110), with a solute in a quarter of its top layer, in which the solute changes"], "substrate": "The cell has Ag₄Mo₆₀ and one adatom, in 10.89 × 10.89 Å at 109°, and is 22.2 Å high. It was cut from the bcc crystal (a = 3.143 Å in r²SCAN+rVV10), with close-packed rows along x, and its lowest 32 atoms are held. The added element's arrangement is a chosen model, p(2×2), and wasn't compared with others, such as mixed, clustered or misfitted ones. The clean slab was relaxed in each semilocal method, also from one random shake, which found nothing lower by over 0.02 eV. No other reconstruction was tried, whatever the real face does.", "method": {"r²SCAN+rVV10": "Plane-wave PAW in the DFT code, with a cutoff of 450 eV (the middle of a smooth one), 3 × 3 k-points centred on Γ, Gaussian smearing of 0.15 eV extrapolated to zero, and a dipole correction. Spin is collinear, with a free moment. Each site and saddle is converged to 0.03 eV/Å on DFT's own forces, and each saddle's DFT curvature along its path is negative or nearly zero, unless a doubt says otherwise. Forces had an SCF tolerance of 1e-6 eV an atom, which is looser than the default. Each energy had the default, and the program's search for lower electronic states.", "PBEsol": "Converged in the same way at its own lattice constant (-0.4%), with a cutoff of 420 eV. Its points began at r²SCAN+rVV10's, and it had no search of its own for other sites or paths.", "RPBE": "Converged in the same way at its own lattice constant (+1.0%), with a cutoff of 420 eV. r²SCAN+rVV10's points didn't give its barriers, so it had a search of its own, from those paths.", "search": "The learned potential PET-MAD-S v1.6.0 and then PET-OMat-S v1.0.0, corrected to this case's 36 r²SCAN+rVV10 points, proposed the structures. From 14 unlike places it found 2 sites and traced 4 paths between sites, and 2 exchanges with one surface atom, of which DFT followed the lowest if it came within about 0.6 eV of the hops. Every energy here is DFT's, but which sites a saddle joins, and the stability of each point in other directions, rest on that corrected potential.", "left_out": "The energies have no zero-point or thermal part, and no spin–orbit coupling. The cell is neutral, and the surface has no defects but those named."}, "known_errors": ["No measurement on a strained, capped, alloyed or partly covered metal was compared. Against 87 measured barriers on flat faces, mostly of metals, r²SCAN+rVV10's median error is 26% (0.08 eV), more often too high than too low, which misses our mark of 20%. Between cases that share an adatom or a substrate and differ by over 0.1 eV, it has the right order in 169 of 186 pairs, with a mean error of 47% of the mean difference. The measurements have errors too, and those of different laboratories sometimes differ severalfold. On the 67 that all three have, the median errors are 25% in r²SCAN+rVV10, 26% in PBEsol and 19% in RPBE.", "Against 26 measured adsorption energies of metal atoms, nearly all on metals, r²SCAN+rVV10's median error is 26% (0.53 eV; always guessing the measured median gives 15%), and it binds too strongly in 21. That misses our mark of 10%.", "A harder search from other starts, begun on another potential, was made for 24 random cases of this sort. It changed none of 31 barriers by over 0.03 eV, and 2 more had a value in only one of the searches. Rearranged structures are only met by chance, and it met one over 0.1 eV below the usual search's lowest in 1 of those cases. In one its lowest site was 1.6 eV (20%) higher.", "In 15 random cases on flat metals, two more layers with a finer k-mesh and more vacuum changed barriers by a mean of 0.01 eV (2% of their mean size) and at most 0.03 eV, and adsorption energies by a mean of 0.04 eV (1% or less of their mean size) and at most 0.14 eV. In 1 case the larger cell gave no barrier. In one more the two cells' lowest sites were unlike structures, 2.8 eV apart.", "In 11 random cases on flat metals, a wider cell changed barriers by a mean of 0.01 eV (3% of their mean size) and at most 0.07 eV, and adsorption energies by a mean of 0.04 eV (1% of their mean size) and at most 0.11 eV. In one more the two cells' lowest sites were unlike structures, 1.1 eV apart."], "meanings": "An adsorption energy is from the clean slab and the free atom, and is negative where the atom binds. A barrier for hopping is the highest saddle on the lowest route that was found from the adatom's lowest site to a copy of it, less that site's energy. A structure counts as rearranged, and not as a site, if an atom of the slab has left its place, or if the adatom lies over 2 Å below where it would touch the slab from above (by covalent radii). In an exchange the adatom takes a surface atom's place, and that atom becomes the adatom. Its barrier also counts from the lowest site.", "energies_eV": {"barrier for hopping, in the easiest direction": {"r²SCAN+rVV10": 1.565, "PBEsol": 1.789, "RPBE": 1.594}, "barrier for exchange with a surface atom": {"r²SCAN+rVV10": 1.478, "PBEsol": 1.535, "RPBE": 1.157}, "adsorption energy": {"r²SCAN+rVV10": -4.845, "PBEsol": -5.947, "RPBE": -4.68}, "energy after an exchange, from the adatom's lowest site": {"r²SCAN+rVV10": -1.949}}, "agreement_between_methods": ["The barrier for hopping spans 0.224 eV among these 3 methods, or 14% of their mean size.", "The adsorption energy spans 1.267 eV among these 3 methods, or 25% of their mean size.", "Of the easiest hop and exchange, exchange is lower in r²SCAN+rVV10, PBEsol and RPBE.", "They agree on the sign of each energy that more than one of them gives."], "rates_per_second": {"about": "At 25, 100, 250 and 400 °C, for crossing one copy of that saddle from the site that its barrier counts from, by transition-state theory with no tunnelling or recrossing. Every method takes r²SCAN+rVV10's prefactors, which treat the adatom alone, on a held slab, as a quantum harmonic oscillator. The prefactors haven't been checked against measurements, and an error of 0.1 eV in a barrier changes a rate 49-fold at 25 °C and 5.6-fold at 400 °C.", "hopping, in the easiest direction": {"prefactor": "8.0e12, 7.9e12, 7.8e12, 7.7e12 (from vibrations of 3.2, 3.4 and 7.1 THz at the site, and 1.9 and 5.3 THz across the saddle)", "r²SCAN+rVV10": "2.8e-14, 5.8e-9, 6.5e-3, 1.5e1", "PBEsol": "4.6e-18, 5.4e-12, 4.5e-5, 3.1e-1", "RPBE": "9.1e-15, 2.3e-9, 3.4e-3, 9.0e0", "fastest_over_slowest": "6.1e3, 1.1e3, 1.4e2, 48"}, "exchange with a surface atom": {"prefactor": "8.0e12, 7.9e12, 7.8e12, 7.7e12 (assumed to be that for hopping in the easiest direction, so these rates may be tenfold off or more)", "r²SCAN+rVV10": "8.3e-13, 8.6e-8, 4.5e-2, 6.7e1", "PBEsol": "9.1e-14, 1.5e-8, 1.3e-2, 2.5e1", "RPBE": "2.2e-7, 1.9e-3, 5.6e1, 1.7e4", "fastest_over_slowest": "2.5e6, 1.3e5, 4.4e3, 6.8e2"}}, "routes_in_r²SCAN+rVV10": {"barrier for hopping, in the easiest direction": "Routes of this height span the whole plane. On the corrected potential one of them has 2 moves, of 3.2 and 2.3 Å, and advances by (1.8, -5.1) Å.", "barrier for exchange with a surface atom": "On the corrected potential the Ag atom that is pushed out ends 5.2 Å from where the adatom was."}, "sites_and_saddles_in_r²SCAN+rVV10": {"lowest site": {"place": "0.4 Å from a long bridge (the lattice's own site)", "nearest_neighbours_A": "2 Mo at 2.37, 1 Mo at 2.62", "height_over_the_clean_slab's_outermost_atom_A": 1.32, "most_displaced_atom_of_the_slab": "Ag, by 0.20 Å", "adatom's_Bader_charge_e": -0.02, "adatom's_Hirshfeld_moment_muB": 0.0, "change_in_the_work_function_eV": -0.33, "atoms_around_the_adatom_A": "Mo 0.00 0.00 0.00; Mo 1.19 1.05 -1.77; Mo -0.59 -1.47 -1.77; Mo -1.61 1.14 -1.74; Ag 2.12 -1.50 -1.13; Ag -3.33 -1.49 -1.31; Ag 0.30 3.64 -1.31; Mo 0.32 -0.23 -3.90"}, "saddle of the hop": {"energy_over_the_lowest_site_eV": 1.565, "place": "0.5 Å from the site atop an atom", "nearest_neighbours_A": "1 Mo at 2.22", "height_over_the_clean_slab's_outermost_atom_A": 1.65, "most_displaced_atom_of_the_slab": "Ag, by 0.13 Å", "adatom's_Bader_charge_e": 0.18, "adatom's_Hirshfeld_moment_muB": 2.45, "cell's_moment_muB": 1.89, "change_in_the_work_function_eV": -0.43, "adatom's_rough_share_of_the_motion_along_the_path": 0.92, "atoms_around_the_adatom_A": "Mo 0.00 0.00 0.00; Mo -0.51 0.09 -2.16; Ag 2.28 0.10 -1.63; Mo 0.41 -2.49 -2.07; Ag -3.21 0.07 -1.52; Mo 1.29 2.61 -2.14; Mo -1.45 2.66 -2.07; Mo -2.33 -2.47 -2.16"}, "saddle of the exchange": {"energy_over_the_lowest_site_eV": 1.478, "nearest_neighbours_A": "1 Mo at 2.28, 1 Mo at 2.29", "height_over_the_clean_slab's_outermost_atom_A": 1.23, "most_displaced_atom_of_the_slab": "Ag, by 2.05 Å, with its neighbours 2 Mo at 2.74, 1 Mo at 2.78 Å", "adatom's_Bader_charge_e": 0.12, "adatom's_Hirshfeld_moment_muB": 0.0, "change_in_the_work_function_eV": -0.37, "adatom's_rough_share_of_the_motion_along_the_path": 0.54, "atoms_around_the_adatom_A": "Mo 0.00 0.00 0.00; Mo 0.37 1.55 -1.64; Mo -1.33 -0.87 -1.64; Ag 2.24 -1.59 0.39; Mo -2.46 1.74 -1.64; Mo 3.03 1.69 -1.64; Mo -0.59 -3.43 -1.64; Mo -0.57 0.40 -3.82"}, "end of the exchange": {"energy_over_the_lowest_site_eV": -1.949, "nearest_neighbours_A": "2 Mo at 2.60, 2 Mo at 2.61, 2 Mo at 2.75, 2 Mo at 3.11", "height_over_the_clean_slab's_outermost_atom_A": -0.33, "most_displaced_atom_of_the_slab": "Ag, by 3.20 Å, with its neighbours 2 Mo at 2.77, 1 Mo at 2.85 Å", "place": "in the place of the atom that it pushed out", "adatom's_Bader_charge_e": -0.02, "adatom's_Hirshfeld_moment_muB": 0.0, "change_in_the_work_function_eV": -0.25, "atoms_around_the_adatom_A": "Mo 0.00 0.00 0.00; Mo 2.60 0.11 -0.12; Mo 0.77 -2.49 -0.12; Mo -0.81 2.48 -0.12; Mo -2.61 -0.06 -0.11; Mo -0.92 -1.29 -2.25; Mo 0.91 1.29 -2.25; Mo 1.79 -1.26 -2.21; Mo -1.78 1.26 -2.22; Mo -1.83 -2.60 -0.09; Mo 1.84 2.59 -0.09; Ag 2.19 -1.55 2.07"}, "other site 1": {"energy_over_the_lowest_site_eV": 0.643, "place": "0.3 Å from a long bridge (the lattice's own site)", "nearest_neighbours_A": "1 Mo at 2.33, 2 Mo at 2.57, 1 Ag at 2.60", "height_over_the_clean_slab's_outermost_atom_A": 1.23, "most_displaced_atom_of_the_slab": "Ag, by 0.49 Å", "adatom's_Bader_charge_e": 0.01, "adatom's_Hirshfeld_moment_muB": 0.0, "change_in_the_work_function_eV": -0.34, "atoms_around_the_adatom_A": "Mo 0.00 0.00 0.00; Mo -0.90 -1.26 -1.74; Mo 1.85 -0.80 -1.59; Mo -1.38 1.48 -1.59; Ag 1.36 1.93 -1.09; Mo 0.18 0.26 -3.82; Mo 0.19 -3.71 -1.70; Mo -3.56 -1.05 -1.70"}}, "in_the_other_searches": {"RPBE": {"lowest site": {"place": "0.3 Å from a threefold site", "nearest_neighbours_A": "2 Mo at 2.40, 1 Mo at 2.63", "size_of_the_adatom's_moment_muB": 0.0}, "saddle of the easiest hop": {"place": "the site atop an atom", "nearest_neighbours_A": "1 Mo at 2.20", "size_of_the_adatom's_moment_muB": 1.93}}}, "clean_surface": {"work_function_eV": {"r²SCAN+rVV10": 4.73, "PBEsol": 4.72, "RPBE": 4.46}, "top_layer's_d_band_centre_from_the_Fermi_level_eV": {"r²SCAN+rVV10": {"Ag": -4.48, "Mo": -0.18}}}, "free_atom": {"moment_muB": {"r²SCAN+rVV10": 6.0, "PBEsol": 6.0, "RPBE": 6.0}}, "run_times": ["r²SCAN+rVV10 relaxation of a bulk metal in the DFT code (1 atoms): 9 s on 8 vCPUs (AMD EPYC).", "r²SCAN+rVV10 relaxation of a clean slab (64 atoms): 427 s on 16 vCPUs (AMD EPYC).", "search for sites and paths on the learned potential PET-MAD-S v1.6.0 (65 atoms): 691 s on 8 vCPUs (AMD EPYC).", "r²SCAN+rVV10 single points that steer the search in the DFT code, 12 runs (65 atoms): 157 to 442 s each on 16 vCPUs (AMD EPYC).", "search for sites and paths on the learned potential PET-OMat-S v1.0.0, corrected to the DFT points so far, 6 runs (65 atoms): 148 to 623 s each on 8 vCPUs (AMD EPYC).", "r²SCAN+rVV10 points that settle a minimum, and its search for lower states, in the DFT code, 3 runs (65 atoms): 503 to 732 s each on 16 vCPUs (AMD EPYC).", "r²SCAN+rVV10 points that settle a saddle, and its search for lower states, in the DFT code, 2 runs (65 atoms): 827 to 1,543 s each on 16 vCPUs (AMD EPYC).", "r²SCAN+rVV10 single point of a clean slab, with the search for lower states, in the DFT code (64 atoms): 507 s on 16 vCPUs (AMD EPYC).", "r²SCAN+rVV10 states of a free atom in the DFT code (1 atoms): 25 s on 8 vCPUs (AMD EPYC).", "r²SCAN+rVV10 single points for the adatom's vibrations in the DFT code, 2 runs (65 atoms): 300 to 894 s each on 16 vCPUs (AMD EPYC).", "PBEsol relaxation of a bulk metal in the DFT code (1 atoms): 7 s on 8 vCPUs (AMD EPYC).", "PBEsol relaxation of a clean slab, 2 runs (64 atoms): 31 to 368 s each on 16 vCPUs (AMD EPYC).", "PBEsol single point of a clean slab, with the search for lower states, in the DFT code (64 atoms): 303 s on 16 vCPUs (AMD EPYC).", "PBEsol states of a free atom in the DFT code (1 atoms): 10 s on 8 vCPUs (AMD EPYC).", "PBEsol points that settle a minimum, and its search for lower states, in the DFT code (65 atoms): 253 s on 16 vCPUs (AMD EPYC).", "PBEsol points that settle a saddle, and its search for lower states, in the DFT code, 2 runs (65 atoms): 548 to 832 s each on 16 vCPUs (AMD EPYC).", "RPBE relaxation of a bulk metal in the DFT code (1 atoms): 7 s on 8 vCPUs (AMD EPYC).", "RPBE relaxation of a clean slab, 2 runs (64 atoms): 35 to 305 s each on 16 vCPUs (AMD EPYC).", "RPBE single point of a clean slab, with the search for lower states, in the DFT code (64 atoms): 312 s on 16 vCPUs (AMD EPYC).", "RPBE states of a free atom in the DFT code (1 atoms): 9 s on 8 vCPUs (AMD EPYC).", "RPBE points that settle a minimum, and its search for lower states, in the DFT code, 3 runs (65 atoms): 420 to 591 s each on 16 vCPUs (AMD EPYC).", "RPBE points that settle a saddle, and its search for lower states, in the DFT code, 2 runs (65 atoms): 583 to 2,719 s each on 16 vCPUs (AMD EPYC).", "RPBE single points that steer the search in the DFT code, 4 runs (65 atoms): 198 to 236 s each on 16 vCPUs (AMD EPYC, Intel Xeon)."]}